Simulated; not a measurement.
{"formula": "Cu10Sn3", "space_group": "P6_3/m", "property": "surface energy and work function", "of": {"face": "(1 0 -1 1)", "terminations": ["Sn, with Cu at 0.57 Å beneath it as cut", "2 Cu, with Cu at 0.09 Å beneath it as cut"]}, "method": {"name": "r²SCAN on a slab", "program": "dft", "known_error": "In our r²SCAN tests, work functions were 0.2 eV too low on average and up to 0.7 (37 faces of 16 crystals), and five elements' mean surface energies within 21% of measurement; compounds' are untested."}, "notes": ["The surface stress is rough: in our test on one face of a metal, it went from 0.8 to 1.9 N/m with the mesh and the thickness.", "The cut breaks 30.0 Cu–Sn (2.64 to 2.98 Å) and 27.3 Cu–Cu (2.54 to 2.82 Å) bonds per nm², for the two new faces together.", "The slab's two sides differ, so its energy and stress are their means, and any pair of numbers is in the order of the terminations.", "The slab is bare and stoichiometric. A learned potential (PET-OMat) chose its cut and starting positions, from which r²SCAN relaxed it, with its middle held. A reconstruction may have been missed, and no other thickness was tried.", "The values leave out spin–orbit coupling.", "The remaining notes are on the crystal's structure and ground state.", "A measured crystal that otherwise matches it is reported with a distortion to a lower symmetry, which the calculated one lacks.", "r²SCAN puts grey tin, the reference for Sn, about 0.1 eV per atom too far below white tin, the metal (against the real difference in Mehl et al., arXiv:2010.07168). So a metal's formation energy can be about 0.1 eV too high for each Sn atom, as our fit to measured intermetallics also finds, with a wide scatter. That changes its energy above the hull only where elemental Sn is a competing phase."], "values": {"mean_surface_energy_J_per_m2": 1.21, "work_function_eV": [4.57, 4.39], "mean_tensile_surface_stress_averaged_over_directions_N_per_m": 1.8, "outer_atoms_move_out_from_slab_middle_A": [{"Sn": 0.0}, {"Cu": -0.29}]}, "structure": {"cell": {"a": 7.267, "c": 7.874}, "sites": [["Cu", "2b", 0, 0, 0], ["Cu", "2c", "1/3", "2/3", 0.25], ["Cu", "4f", "1/3", "2/3", 0.577], ["Cu", "12i", 0.0277, 0.3568, 0.0837], ["Sn", "6h", 0.3177, 0.2952, 0.25]], "relaxed_in": "r²SCAN", "starting_structure": "a calculated one from the Materials Project", "slab": {"atoms": 78, "thickness_A": 14.7, "surface_cell": {"a": 7.27, "b": 10.72, "gamma": 70.2}}}, "ground_state": {"method": "r²SCAN", "program": "dft", "energy_above_hull_meV_per_atom": 31, "magnetic_order": "none"}, "notes_on_the_results": {"notes": ["Another cut of this face gives 1.21 J/m², as the mean of its two sides."]}, "run_times": {"this_property": ["The learned potential PET-OMat, first guess at the structure, which DFT may not use (26 atoms): 11 s on 4 vCPUs (AMD EPYC).", "The learned potential PET-OMat, screening and relaxations of candidate slabs, 3 runs (at most 112 atoms): from 80 s (1 face) to 5.6 min (8 faces) on 16 vCPUs (AMD EPYC), summing to 9.3 min.", "r²SCAN relaxation in a fixed cell, 5 runs (cell with vacuum): from 11 min (52 atoms, 25 k-points, 6 steps) to 76 min (78 atoms, 20 k-points, 4 steps) on 16 vCPUs, summing to 3.1 h.", "r²SCAN single point, 6 runs: from 47 s (26 atoms, 576 k-points) to 9.1 min (52 atoms, 56 k-points, cell with vacuum) on 16 vCPUs, summing to 29 min.", "r²SCAN single point, 2 runs (78 atoms, 48 k-points, cell with vacuum): 20 to 29 min each on 32 vCPUs (Intel Xeon).", "Together these used 86 vCPU-hours.", "These runs were for 5 cuts of its faces together."]}}